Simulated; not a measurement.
{"formula": "Zn2Sn2As3P", "space_group": "C2", "property": "point defect", "of": {"defect": "O on As's site", "site": ["As", "4c", 0.2499, 0.7416, 0.7769]}, "method": {"name": "HSE06 supercell at one k-point, with the atoms held where r²SCAN+rVV10 left them after a search in PBEsol, and corrected for its size", "program": "VASP 6.6.1, with our DFT code for the band gap and the permittivities, and pydefect 0.10.1 for the correction", "known_error": "Twenty donors' levels were 0.13 eV from measured ones on average, but the eight deeper than 0.1 eV were 0.3 off and the worst 1.2."}, "notes": ["Charges from +1 to −3 were calculated, in a supercell of 48 atoms whose images lie 10.8 Å apart. There, at one mean-value k-point, away from Γ, VASP relaxed 18 defect structures with PBEsol, and then, with r²SCAN+rVV10, the best at each charge that the defect held. A relaxation stops, often at its first step in the second functional, once it is predicted to gain under 4 meV more in the first or 8 meV in the second, and that gain is counted. One that runs out of steps may have up to 50 meV left. The size correction (after Kumagai and Oba) uses a static permittivity of 14.5 to 15.1 by axis. Of two sites it is on the one that is lowest at a charge of +1, by 0.09 eV in PBEsol. Its other charges were started only there, and on another site its levels may differ.", "Only the nearest neighbours are listed, so longer bonds may be left out."], "caution": "The crystal's structure or ground state is in some doubt; see the notes after the results.", "structure": {"cell": {"a": 12.968, "b": 5.792, "c": 5.775, "beta": 116.44}, "sites": [["Zn", "4c", 0.1206, 0, 0.8604], ["Sn", "4c", 0.1244, 0.4877, 0.3776], ["As", "2a", 0, 0.7662, 0], ["As", "4c", 0.2499, 0.7416, 0.7769], ["P", "2b", 0, 0.2252, 0.5]], "relaxed_in": "r²SCAN+rVV10", "starting_structure": "a calculated one from the Open Quantum Materials Database"}, "values": {"host_band_gap_eV": 0.97, "stable_charges": [1, -1], "further_charges_may_be_stable": true, "transition_levels": [{"charges": "+1/-1", "above_valence_band_eV": 0.55, "below_conduction_band_eV": 0.42}]}, "ground_state": {"method": "r²SCAN+rVV10", "program": "our DFT code", "energy_above_hull_meV_per_atom": 2, "magnetic_order": "none"}, "notes_on_the_results": {"notes": ["VASP then ran HSE06 on four of the defect's structures and on the perfect cell, with the atoms held. Those are the states that were stable in r²SCAN or might become so, and the hybrid hasn't tested any other charge. The valence-band top is the perfect cell's highest level, moved by r²SCAN's step from its k-point to the true top, and the gap of 1.0 eV is HSE06's by our DFT code. These values leave out spin–orbit coupling, which narrows the ground state's gap by 0.07 eV.", "As the Fermi level rises through the gap, the defect's charge goes from +1 to −1. (+1/−1) lies 0.55 eV above the valence-band top and 0.42 eV below the conduction-band bottom. It takes more than one electron at once, but there the charge 0 lies 0.04 eV higher, so near that a negative U isn't shown.", "Counting from the valence-band top, the study from r²SCAN+rVV10's energies, in the same gap, has (+1/−1) at 0.44 eV.", "At a charge of +1, it has 2 Sn at 2.20 Å and 2 Zn at 2.34 Å, where As had 2 Zn at 2.45 Å and 2 Sn at 2.60 Å, and lies 0.3 Å off the site. At a charge of −1, it has 2 Zn at 2.01 to 2.04 Å and 1 Sn at 2.06 Å, where As had 2 Zn at 2.45 Å and 2 Sn at 2.60 Å (of which 1 Sn is now 3.02 Å away), and lies 0.8 Å off the site.", "The remaining notes are on the crystal's structure and ground state.", "At its size, the gap in r²SCAN+rVV10 is typically 20 to 40% too narrow, by our tests, and can be under half the real one."]}, "run_times": {"this_property": ["Our DFT code, r²SCAN single point, 2 runs (8 atoms): 11 s (48 k-points) and 22 s (200 k-points) on 4 vCPUs (AMD EPYC).", "Our DFT code, r²SCAN single point with band energies (8 atoms, 135 k-points, bands at 172 k-points): 15 s on 16 vCPUs (AMD EPYC).", "Our DFT code, r²SCAN single point with band energies, 2 runs (8 atoms): 12 s (5×5×5 k-mesh, bands at 4 k-points) and 19 s (135 k-points, bands at 5 k-points) on 4 vCPUs (AMD EPYC).", "Our DFT code, HSE06 single point with band energies (8 atoms, 75 k-points, bands at 3 k-points): 1.9 min on 16 vCPUs (AMD EPYC).", "Our DFT code, r²SCAN DFPT Γ-point phonons, permittivity and Born charges with their ground state (8 atoms, 200 k-points, further k-points of its own for the field's response): 3.7 min on 16 vCPUs (AMD EPYC).", "pydefect, finite-size charge corrections, 22 runs: 2 to 3 s each on 4 vCPUs (AMD EPYC), summing to 59 s.", "Its runs, timed or not, include those on the perfect crystal, and the semilocal search for the defect's structures."]}}